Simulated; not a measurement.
{"formula": "Ba3MnTi2O9", "space_group": "P6_3mc", "property": "altermagnetism and spin splitting", "method": {"name": "r²SCAN+U (U = 1.7 eV on Mn and 1.4 eV on Ti)", "program": "dft", "known_error": "Its classing of a given order agreed with a second analysis for all 137 antiferromagnets in our tests, so it is as sure as the calculated order and structure."}, "notes": ["The remaining notes are on the crystal's structure and ground state.", "In our tests on oxides, the gap in r²SCAN with a U missed measured ones by 0.5 eV on average, and was about as often too wide as too narrow.", "r²SCAN+U can choose the wrong magnetic order, or give one to a crystal that really has none."], "values": {"is_altermagnet": false, "largest_spin_moment_within_a_sphere_μB": 2.6, "best_other_order_less_best_altermagnet_meV_per_magnetic_atom": -2.9}, "structure": {"cell": {"a": 5.696, "c": 13.942}, "sites": [["Ba", "2a", 0, 0, 0], ["Ba", "2b", "1/3", "2/3", 0.1533], ["Ba", "2b", "1/3", "2/3", 0.8403], ["Mn", "2b", "1/3", "2/3", 0.5918], ["Ti", "2a", 0, 0, 0.2439], ["Ti", "2b", "1/3", "2/3", 0.4009], ["O", "6c", 0.1661, 0.8339, 0.3345], ["O", "6c", 0.1662, 0.8338, 0.6725], ["O", "6c", 0.48, 0.52, 0.5068]], "relaxed_in": "r²SCAN+U (U = 1.7 eV on Mn and 1.4 eV on Ti)", "starting_structure": "a calculated one from the Open Quantum Materials Database"}, "ground_state": {"method": "r²SCAN+U", "program": "dft", "energy_above_hull_meV_per_atom": 2, "magnetic_order": "antiferromagnetic"}, "notes_on_the_results": {"notes": ["In the calculated order, spins are opposed in 2/3 of the Mn–Mn pairs at 5.70 Å and in 2/3 at 7.71 Å. The real crystal's pattern can be another.", "It isn't an altermagnet, since a translation takes one spin's atoms to the other's, which makes the two spins' bands the same at every k-point. Of the orders that were searched, the best altermagnet lies 2.9 meV per Mn higher. That compares the best order of each sort on the structure and k-points of the search's rougher runs, and so leaves out what each gains by relaxing."]}}